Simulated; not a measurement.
{"formula": "CuCr2O6", "space_group": "P-1", "property": "magnetic ground state among collinear orders", "method": {"name": "r²SCAN+U (U = 3 eV on Cu and 1 eV on Cr)", "program": "dft", "known_error": "On oxides and halides with a U in our tests, it told rightly whether a magnet has a net moment or is an antiferromagnet in 158 of 184, missed measured ordered moments by 0.3 μB on average, and gave an order to 10 of 11 that really have none. Its competing phases and elements may have used any of our builds. Put on one zero, their energies agreed within 0.13 meV per atom in nine of ten, but about one magnetic run in fifty ended in another state."}, "notes": ["The moments are spins alone, and a site's is that within a sphere whose radius is about 0.4 of its atom's shortest bond.", "A label such as O1 counts that element's sites, in the structure's order.", "In our tests on ten oxides and oxychlorides of divalent Cu, the gap in r²SCAN with a U missed measured ones by 0.4 eV on average, and was from 1.0 too narrow to 0.4 too wide."], "caution": "Some of these results are doubtful; see the notes after them.", "values": {"magnetic_order": "antiferromagnetic", "kind_of_order_is_decided_in_this_method": false, "net_moment_μB_per_formula_unit": 0.0, "site_moments_μB": {"Cu": [0.61, -0.61], "Cr": [0.81, -0.81], "O1": [0.08, -0.08], "O3": [0.04, -0.04]}, "list_of_orders": [{"order": "the ground state's order (spins opposed in none of the Cr–Cr pairs at 2.93 Å, none at 2.96 Å, all of the Cr–Cu pairs at 3.27 Å, none at 3.33 Å and none of the Cr–Cr pairs at 3.70 Å)", "energy_meV_per_magnetic_atom": -60}, {"order": "Cr opposed to Cu (spins opposed in none of the Cr–Cr pairs at 2.93 Å, none at 2.96 Å, all of the Cr–Cu pairs at 3.27 Å, all at 3.33 Å and none of the Cr–Cr pairs at 3.70 Å)", "energy_meV_per_magnetic_atom": -60}, {"order": "spins opposed in all of the Cr–Cr pairs at 2.93 Å, all at 2.96 Å, all of the Cr–Cu pairs at 3.27 Å, none at 3.33 Å and none of the Cr–Cr pairs at 3.70 Å", "energy_meV_per_magnetic_atom": -54}, {"order": "spins opposed in none of the Cr–Cr pairs at 2.93 Å, all at 2.96 Å, all of the Cr–Cu pairs at 3.27 Å, none at 3.33 Å and all of the Cr–Cr pairs at 3.70 Å", "energy_meV_per_magnetic_atom": -46}, {"order": "parallel spins", "energy_meV_per_magnetic_atom": 0}]}, "structure": {"cell": {"a": 3.656, "b": 5.006, "c": 6.4, "alpha": 77.82, "beta": 86.59, "gamma": 74.23}, "sites": [["Cu", "1a", 0, 0, 0], ["Cr", "2i", 0.214, 0.529, 0.6777], ["O", "2i", 0.1003, 0.8343, 0.7425], ["O", "2i", 0.2557, 0.516, 0.3854], ["O", "2i", 0.3098, 0.252, 0.8844]], "relaxed_in": "r²SCAN+U (U = 3 eV on Cu and 1 eV on Cr)", "starting_structure": "a guess, made by putting other elements into another crystal's structure, and relaxing or resizing it with learned potentials"}, "ground_state": {"method": "r²SCAN+U", "program": "dft", "energy_above_hull_meV_per_atom": 88}, "notes_on_the_results": {"notes": ["By their coarse meshes of k-points, the list's energies can be several meV off.", "The magnetic order is undecided, since the lowest states are too close to rank with confidence. One of them has a net moment of 1.0 μB per formula unit, and the values are for another. Spins are parallel out to 3.00 Å, and opposed in all of the Cr–Cu pairs at 3.24 Å and in none at 3.36 Å. The pairs that O bridges at over 140° are Cr–O–Cr at 3.66 Å (150°), all parallel.", "This is the lowest state found from 23 collinear starts. The list's distances and energies, per Cu or Cr atom, are from rougher runs with fewer k-points, on the structure relaxed from parallel spins. With the two compared states relaxed and with the full k-points, this state lies 68 meV per Cu or Cr atom below parallel spins. The list leaves out further states, from −51 up.", "The electrons with a U may settle in several states, and this is the lowest that a search found in this cell."]}}